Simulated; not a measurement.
{"formula": "Am(IO3)3", "space_group": "P2_1/c", "property": "electric field gradients and quadrupole couplings", "method": {"name": "r²SCAN", "program": "dft", "known_error": "In our tests on 74 crystals, none a known magnet or with a U, 83 quadrupole couplings lay typically 10% from the measured ones, but small ones can be far off, and in four salts with nearly degenerate d orbitals Fe's Mössbauer splittings were mostly 1.6 to 3 times too large."}, "notes": ["The gradients are for atoms at rest. Vzz is the tensor's principal value of largest size. A coupling is the size of eQVzz/h, for the isotope's tabulated quadrupole moment Q (Stone, IAEA, INDC(NDS)-0833, 2021). A site's number counts its element's sites in the structure's order.", "Spin–orbit coupling is left out, which can move the gradients at and beside Am and I. In our tests it moved some heavy elements' by next to nothing, and Bi's in Bi₂Se₃ by over half.", "The gradients are those of the magnetic state, whose order, uneven filling of the orbitals or slight distortion can give a site a gradient or an asymmetry that the structure's symmetry forbids. Where it makes a site's atoms differ, the largest is given. An NQR line leaves out the hyperfine field of that order, which would split it.", "The remaining notes are on the crystal's structure and ground state.", "Nearly all the compounds of Am from which the hull is built are copies of like elements' compounds, so a missing competing phase is likelier than usual.", "A partly filled 5f shell has several states in r²SCAN, and a calculation can end in one that is up to 0.1 eV per atom above the lowest, with another gap and another ranking of the magnetic orders. In our tests against measurement, r²SCAN bound trivalent americium too weakly, by about 0.8 eV for each Am atom, and tetravalent by 0.4. So it can make americium divalent where it really isn't.", "The ground state's moments on americium are the spins alone, without the orbital moments that spin–orbit coupling brings. In trivalent americium, the usual kind, the orbital moment cancels the spin, so americium may really have no moment.", "r²SCAN puts the filled 5f levels of americium too high and the empty ones too low, so the real gap may be much wider than r²SCAN's, as it was by 1.5 to 2 eV in our tests of three dioxides.", "The ground state's band edges weren't searched for again with spin–orbit coupling, so its gap with that may be too wide. The ground state's two gaps alone don't show whether spin–orbit coupling has inverted the bands.", "With spin–orbit coupling a gap in r²SCAN is usually too narrow, unless the bands are inverted, so it needn't be nearer the real one than the gap without.", "r²SCAN can choose the wrong magnetic order, or give one to a crystal that really has none."], "caution": "The crystal's structure or ground state is in some doubt; see the notes after the results.", "values": {"sites": {"Am": {"Vzz_1e21_V_per_m2": null}, "I1": {"Vzz_1e21_V_per_m2": -52.9, "asymmetry": 0.05, "Vzz_axis": "at 61° to its shortest bond (to O)", "isotope": "127I", "quadrupole_coupling_size_MHz": 880, "highest_NQR_line_MHz": 264}, "I2": {"Vzz_1e21_V_per_m2": -53.3, "asymmetry": 0.05, "Vzz_axis": "at 61° to its shortest bond (to O)", "isotope": "127I", "quadrupole_coupling_size_MHz": 887, "highest_NQR_line_MHz": 266}, "I3": {"Vzz_1e21_V_per_m2": -52.8, "asymmetry": 0.06, "Vzz_axis": "at 58° to its shortest bond (to O)", "isotope": "127I", "quadrupole_coupling_size_MHz": 878, "highest_NQR_line_MHz": 263}, "O1": {"Vzz_1e21_V_per_m2": 14.3, "asymmetry": 0.14, "isotope": "17O", "quadrupole_coupling_size_MHz": 8.87, "highest_NQR_line_MHz": 2.65}, "O2": {"Vzz_1e21_V_per_m2": 14.3, "asymmetry": 0.19, "isotope": "17O", "quadrupole_coupling_size_MHz": 8.88, "highest_NQR_line_MHz": 2.64}, "O3": {"Vzz_1e21_V_per_m2": 14.3, "asymmetry": 0.06, "isotope": "17O", "quadrupole_coupling_size_MHz": 8.88, "highest_NQR_line_MHz": 2.66}, "O4": {"Vzz_1e21_V_per_m2": 13.8, "asymmetry": 0.06, "isotope": "17O", "quadrupole_coupling_size_MHz": 8.53, "highest_NQR_line_MHz": 2.56}, "O5": {"Vzz_1e21_V_per_m2": 14.5, "asymmetry": 0.04, "isotope": "17O", "quadrupole_coupling_size_MHz": 8.99, "highest_NQR_line_MHz": 2.7}, "O6": {"Vzz_1e21_V_per_m2": 14.4, "asymmetry": 0.16, "isotope": "17O", "quadrupole_coupling_size_MHz": 8.89, "highest_NQR_line_MHz": 2.66}, "O7": {"Vzz_1e21_V_per_m2": 13.7, "asymmetry": 0.2, "isotope": "17O", "quadrupole_coupling_size_MHz": 8.48, "highest_NQR_line_MHz": 2.52}, "O8": {"Vzz_1e21_V_per_m2": 13.5, "asymmetry": 0.24, "isotope": "17O", "quadrupole_coupling_size_MHz": 8.35, "highest_NQR_line_MHz": 2.48}, "O9": {"Vzz_1e21_V_per_m2": 14.9, "asymmetry": 0.1, "isotope": "17O", "quadrupole_coupling_size_MHz": 9.22, "highest_NQR_line_MHz": 2.76}}}, "structure": {"cell": {"a": 7.242, "b": 8.634, "c": 13.559, "beta": 99.94}, "sites": [["Am", "4e", 0.1758, 0.2421, 0.1444], ["I", "4e", 0.1727, 0.7077, 0.1129], ["I", "4e", 0.2696, 0.0184, 0.8902], ["I", "4e", 0.3268, 0.5422, 0.8597], ["O", "4e", 0.0228, 0.523, 0.3855], ["O", "4e", 0.0282, 0.1725, 0.4838], ["O", "4e", 0.148, 0.6898, 0.8257], ["O", "4e", 0.1613, 0.5307, 0.1838], ["O", "4e", 0.2409, 0.2051, 0.8269], ["O", "4e", 0.3207, 0.0729, 0.0206], ["O", "4e", 0.3381, 0.029, 0.2348], ["O", "4e", 0.3611, 0.6623, 0.046], ["O", "4e", 0.4748, 0.1694, 0.6325]], "relaxed_in": "r²SCAN", "starting_structure": "a measured one from the Crystallography Open Database"}, "ground_state": {"method": "r²SCAN", "program": "dft", "energy_above_hull_meV_per_atom": 0, "magnetic_order": "ferromagnetic", "kind_of_order_is_decided_in_this_method": false}, "notes_on_the_results": {"notes": ["In 10²¹ V/m², Vzz comes out as −19.3 (asymmetry 0.57) at Am. That isn't given as a value, since the f shell may be partly filled, and this calculation can't be relied on for which of its orbitals are filled.", "By Löwdin's projections, I1's p orbital along the axis of Vzz holds 1.18 electrons, and the two across it 0.84 each on average; I2's p orbital along the axis of Vzz holds 1.18 electrons, and the two across it 0.83 each on average; I3's p orbital along the axis of Vzz holds 1.16 electrons, and the two across it 0.84 each on average. These counts move charge from anions to cations, so they compare only between sites with like neighbours, and to about 0.03 electron. In our tests such counts followed large changes of a gradient, but not always those of about 10%.", "The remaining notes are on the crystal's structure and ground state.", "One structure of this formula that might lie lower, AmI₃O₉ (a second form in space group P2_1/c, with 52 atoms in its primitive cell), went uncalculated, so the energy above the hull may be too low.", "The magnetic order is undecided, since the lowest states are too close to rank with confidence."]}, "run_times": {"this_property": ["r²SCAN single point with electric field gradients (52 atoms, 64 k-points, spin-polarised): 3.9 min on 16 vCPUs (AMD EPYC).", "r²SCAN single point (52 atoms, 64 k-points, spin-polarised): 6.4 min on 16 vCPUs (AMD EPYC).", "Together these used 2.7 vCPU-hours."]}}